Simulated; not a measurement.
{"step": "Sc(C2H5)I2* → Sc(C2H4)I2* + H*", "face": "Al₃Sc(111)", "about": "Part of a network of reactions for the thermal atomic layer deposition of Al3Sc on itself. The slab was cut from the crystal at rev-vdW-DF2's lattice (a = 4.094 Å), and is 7.3 Å thick, with its lowest 50% of atoms held and Al and Sc outermost. In rev-vdW-DF2 it had the lowest surface energy of 9 endings of 5 low-index faces that aren't polar, each in its smallest cell, at chemical potentials midway between those of the film's equilibria with its two neighbouring solids. In rev-vdW-DF2's tests of this slab with Cl, CO and an adatom, a finer k-mesh than the energies' moved an energy of adsorption by up to 0.03 eV (2.3%), a wider cell (where the site was the same) by 0.04 eV (2.8%), and more held layers by 0.11 eV (7.6%), where the percentages are of those energies' mean size.", "method": "Plane-wave PAW DFT in our DFT code. rev-vdW-DF2 made the structures and vibrations, from starts that learned potentials proposed, and r²SCAN+rVV10, optB88-vdW and RPBE are single points on those structures. optB88-vdW is close kin to rev-vdW-DF2, so their agreement shows little, and RPBE has no dispersion, so it binds large fragments too weakly. A star marks what is adsorbed. Each fragment is alone in its cell on a clean face, where a film that grows is crowded and rough. Energies are electronic, with no zero-point energy unless they say so. The slab is Al48Sc16, with its lowest 32 atoms held, in a cell of 1.16 nm² by 25 Å, with a dipole correction. Its k-mesh is 2×2 shifted for structures and 3×3 shifted for energies, which are extrapolated from a Gaussian smearing of 0.2 eV. Each energy had a search for lower electronic states. rev-vdW-DF2's also tested for a magnet, and the other methods have spin only where it found one. Wavenumbers are with the slab held still, so by the reduced mass the stretch of a bond to one of its atoms is too low, by up to about half where that atom is much the lighter. Reactants and products are each at their lowest found, and apart, from runs that aren't among those timed here. Atoms count as bonded within 1.22 times the sum of their covalent radii plus 0.1 Å, and hollows of different stacking aren't told apart.", "search": "The learned potential PET-MAD began 18 scans and 40 guesses with the bonds half made, and refined the lowest, which it also tried at 24 other places. Another learned potential climbed from 32 copies of the lowest tops. DFT tried 4 of the lowest paths, and a lower one may exist. Moves between sites and conformers are taken to be faster than the step. One calculator jumped between all these structures, which is the likely cause of any warning on its trajectory's energy.", "known_errors": ["Against 15 barriers of small molecules on Ru, Rh, Ir and NiAl, derived from measurements (three are those of functionals that match molecular beams, one of them RPBE), the mean absolute error was 0.41 eV (46% of the mean size) in rev-vdW-DF2, 0.50 (55%) in r²SCAN+rVV10, 0.35 (39%) in optB88-vdW and 0.16 (18%) in RPBE. On average rev-vdW-DF2 put the 7 from the gas 0.56 eV (77%) too low, the 5 splittings on the surface 0.29 eV (31%) too low and the 3 recombinations 0.28 eV (22%) too high. In rev-vdW-DF2, 29 differences between them of over 0.2 eV (0.87 on average) were 58% off, and 86% had the right sign. So rev-vdW-DF2 missed our pass mark (0.2 eV and 25%, with differences under 50% off and 85% right in sign). RPBE met it. Trends between faces are barely tested. No measured case had a halogen, a precursor or a large ligand, or was on Mo or a silicide.", "In all 26 whole reactions that were checked against tabulated enthalpies (of metal halides, carbonyls and RuO₄), all four methods put the way from the gaseous precursor to the film too far uphill, by a mean 1.6 to 1.9 eV a molecule (47% to 57% of the mean size). Their spread doesn't show this error, and how it's shared among the steps is unknown.", "A random 162 steps were searched again on PET-MAD alone, about three times as hard and from another seed. In rev-vdW-DF2 its top was over 0.1 eV lower (about 14% of a typical barrier) in 24, and that much higher in 11. Only 10 of the lower ones were converged saddles that lead to the products, and those were at most 0.5 eV lower.", "As a test of the program alone, VASP made r²SCAN+rVV10 single points on the same structures for 1099 steps of smaller fragments without spin. Its barriers differed from our DFT code's by a mean 0.004 eV (0.6% of their mean size), and by at most 0.03."], "outcome": "The top is a saddle that was converged on DFT's forces, with a negative curvature along its mode. DFT relaxations from its two sides gave the structures before and after it. Those could stop at 0.05 eV/Å, so either may be a shelf and no true minimum.", "top_above_the_reactants_eV": {"rev-vdW-DF2": 0.77, "r²SCAN+rVV10": 0.84, "optB88-vdW": 0.8, "RPBE": 0.81, "range": "0.07 eV, 9% of their mean size (0.07 eV without RPBE)"}, "reaction_energy_eV": {"rev-vdW-DF2": 0.09, "r²SCAN+rVV10": 0.08, "optB88-vdW": 0.11, "RPBE": 0.29, "range": "0.21 eV, 147% of their mean size (0.03 eV without RPBE)", "signs": "agree"}, "rates": {"about": "By transition-state theory, at kT/h over the highest in free energy of the top and the two sides, with no tunnelling, diffusion or count of equivalent paths. Where two fragments meet, a constant is per site, and is to be multiplied by both coverages. The adsorbate's atoms vibrate harmonically on a rigid slab, with imaginary modes and those under 50 cm⁻¹ raised to that, which understates the entropy of what is loosely bound.", "°C": [200, 300, 400], "forward": {"rev-vdW-DF2_zero_point_change_to_the_top_eV": -0.15, "rev-vdW-DF2_prefactor_over_the_top_at_300_°C_per_s": "6.8e+12", "log10_rate_constant_per_s": {"rev-vdW-DF2": [6.1, 7.3, 8.2], "r²SCAN+rVV10": [5.5, 6.8, 7.8], "optB88-vdW": [5.8, 7.1, 8.0], "RPBE": [5.8, 7.0, 8.0], "range": [0.6, 0.5, 0.4], "range_without_RPBE": [0.6, 0.5, 0.4]}}, "backward": {"rev-vdW-DF2_zero_point_change_to_the_top_eV": 0.0, "rev-vdW-DF2_prefactor_over_the_top_at_300_°C_per_s": "6.9e+13", "log10_rate_constant_per_s": {"rev-vdW-DF2": [6.5, 7.8, 8.8], "r²SCAN+rVV10": [5.7, 7.2, 8.2], "optB88-vdW": [6.3, 7.7, 8.7], "RPBE": [8.2, 9.3, 10.0], "range": [2.5, 2.1, 1.8], "range_without_RPBE": [0.8, 0.6, 0.6]}}}, "in_rev-vdW-DF2": {"apart": {"Sc(C2H5)I2*": "Sc to 3 Al and 1 Sc; C to 1 Sc; H to 1 Sc; I to 1 Sc (×2)", "Sc(C2H4)I2*": "Sc to 3 Al and 1 Sc; C to 1 Sc; H to 1 Sc; C to 1 Al and 1 Sc; I to 1 Sc (×2)", "H*": "H to 2 Al and 1 Sc"}, "along_the_path": {"before": {"eV_against_the_top_on_the_structures_mesh": -0.42, "parting_C5–H8_Å": 1.13, "bonded": "Sc to 3 Al; I to 1 Sc (×2)"}, "top": {"eV_against_the_top_on_the_structures_mesh": 0.0, "parting_C5–H8_Å": 1.66, "bonded": "Sc to 3 Al; H to 1 Sc; I to 1 Sc (×2)"}, "after": {"eV_against_the_top_on_the_structures_mesh": -0.18, "parting_C5–H8_Å": 2.5, "bonded": "Sc to 3 Al; H to 1 Al and 1 Sc; I to 1 Sc (×2)"}}, "at_the_top": {"bonds_to_the_slab_Å": {"Sc1–Al(s)": [2.86, 2.86, 2.95], "H8–Sc(s)": [2.21], "I9–Sc(s)": [2.98], "I10–Sc(s)": [3.01]}, "own_bonds_Å": {"Sc1–C2": 2.32, "Sc1–C5": 2.59, "C2–C5": 1.41, "Sc1–H8": 2.04, "Sc1–I9": 2.89, "Sc1–I10": 2.86}, "bader_charge_e": -0.56, "bader_charges_e": {"Sc1": 1.47, "C2": -0.27, "C5": -0.13, "I9": -0.63, "I10": -0.64}, "work_function_eV": {"clean": 4.43, "with_it": 4.36}, "d_band_centre_of_the_bonded_atoms_when_clean_eV": 1.95, "largest_move_of_a_slab_atom_Å": 0.24, "wavenumbers_cm-1": "790i 18 24 46 55 71 75 79 110 124 148 195 213 324 381 489 683 724 792 994 1083 1187 1194 1242 1367 1438 2867 3017 3067 3110", "structure_Å": "Sc1 0.00 0.00 2.11; C2 -1.19 1.26 3.65; H3 -0.98 0.67 4.55; H4 -0.76 2.27 3.60; C5 -2.30 0.93 2.85; H6 -2.97 0.12 3.15; H7 -2.83 1.76 2.34; H8 -1.92 0.12 1.46; I9 2.59 1.00 2.90; I10 -0.21 -2.73 2.93; Al(s) 0.15 1.67 -0.21; Al(s) 1.55 -0.90 -0.23; Al(s) -1.30 -0.93 -0.26; Sc(s) -2.70 1.53 -0.05; Sc(s) 3.01 1.56 0.01; Sc(s) 0.13 -3.38 0.01"}}, "run_times": ["a search for a fragment's poses with the learned potential PET-MAD (74 atoms): 592 s on 16 vCPUs (AMD EPYC).", "a search for a step's saddles with the learned potential PET-MAD (74 atoms): 645 s on 16 vCPUs (AMD EPYC).", "rev-vdW-DF2 search for a saddle and its ends in our DFT code, with the learned potential PET-MAD choosing the steps, 2 runs (74 atoms): 471 to 557 s each on 16 vCPUs (Intel Xeon).", "rev-vdW-DF2 relaxation of a slab in our DFT code (64 atoms): 17 s on 16 vCPUs (AMD EPYC).", "rev-vdW-DF2 single point on a slab in our DFT code, with a search for lower electronic states, 3 runs (64 to 74 atoms): 14 to 135 s each on 16 vCPUs (AMD EPYC).", "r²SCAN+rVV10 single point on a slab in our DFT code, with a search for lower electronic states, 2 runs (64 to 74 atoms): 59 to 70 s each on 16 vCPUs (AMD EPYC).", "optB88-vdW single point on a slab in our DFT code, with a search for lower electronic states, 2 runs (64 to 74 atoms): 23 to 108 s each on 16 vCPUs (AMD EPYC, Intel Xeon).", "RPBE single point on a slab in our DFT code, with a search for lower electronic states, 2 runs (64 to 74 atoms): 12 to 24 s each on 16 vCPUs (AMD EPYC).", "searches for saddles and their ends with a learned potential, and not DFT (74 atoms): 19 s on one shared H100.", "rev-vdW-DF2 force constants of an adsorbate by finite differences in our DFT code, 2 runs (74 atoms): 248 to 309 s each on 16 vCPUs (AMD EPYC)."]}